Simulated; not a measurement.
{"formula": "BaSi4O9", "space_group": "P321", "property": "point defect", "of": {"defect": "interstitial Si"}, "method": {"name": "HSE06 supercell at one k-point, with the atoms held where r²SCAN left them after a search in PBEsol, and corrected for its size", "program": "VASP 6.6.1, with our DFT code for the band gap and the permittivities, and pydefect 0.10.1 for the correction"}, "notes": ["Charges from +4 to −2 were calculated, in a supercell of 126 atoms whose images lie 11.3 Å apart. There, at one mean-value k-point, away from Γ, VASP relaxed 26 defect structures with PBEsol, and then, with r²SCAN, the best at each charge that the defect held. A relaxation stops, often at its first step in the second functional, once it is predicted to gain under 4 meV more in the first or 8 meV in the second, and that gain is counted. One that runs out of steps may have up to 50 meV left. The size correction (after Kumagai and Oba) uses a static permittivity of 8.3 to 9.2 by axis.", "Each charge's spin was chosen at a k-point that splits degenerate levels, and in PBEsol unless another came close there, so a higher one may be the true one. Only its likeliest places were calculated, so a lower one may have been missed. Only the nearest neighbours are listed, so longer bonds may be left out.", "The remaining notes are on the crystal's structure and ground state.", "The measured crystal that matches it was made under high pressure, and may be only metastable at normal pressure.", "A real form can lie above another if it is made at high pressure or temperature. DFT can also misrank two forms, as r²SCAN puts rutile above anatase, and hcp Co above bcc.", "The gap in r²SCAN is typically 20 to 30% too narrow, by our tests."], "caution": "Some of these results are doubtful; see the notes after them.", "values": {"host_band_gap_eV": 6.45, "stable_charges": [4, 2, 0, -1, -2], "further_charges_may_be_stable": true, "transition_levels": [{"charges": "+4/+2", "above_valence_band_eV": 3.9, "below_conduction_band_eV": 2.55}, {"charges": "+2/0", "above_valence_band_eV": 4.3, "below_conduction_band_eV": 2.16}, {"charges": "0/-1", "above_valence_band_eV": 4.98, "below_conduction_band_eV": 1.48}, {"charges": "-1/-2", "above_valence_band_eV": 5.32, "below_conduction_band_eV": 1.13}]}, "structure": {"cell": {"a": 11.266, "c": 4.487}, "sites": [["Ba", "3e", 0.3343, 0, 0], ["Si", "1a", 0, 0, 0], ["Si", "2d", "1/3", "2/3", 0.9032], ["Si", "3f", 0.8188, 0, 0.5], ["Si", "6g", 0.1477, 0.6649, 0.4125], ["O", "3f", 0.5289, 0, 0.5], ["O", "6g", 0.0713, 0.1491, 0.7657], ["O", "6g", 0.1114, 0.7863, 0.33], ["O", "6g", 0.186, 0.6018, 0.1308], ["O", "6g", 0.2586, 0.7406, 0.6759]], "relaxed_in": "r²SCAN", "starting_structure": "a measured one from the Crystallography Open Database"}, "ground_state": {"method": "r²SCAN", "program": "our DFT code", "energy_above_hull_meV_per_atom": 30, "magnetic_order": "none"}, "notes_on_the_results": {"notes": ["VASP then ran HSE06 on seven of the defect's structures and on the perfect cell, with the atoms held. Those are the states that were stable in r²SCAN or might become so, and the hybrid hasn't tested any other charge. The valence-band top is the perfect cell's highest level, moved by r²SCAN's step from its k-point to the true top, and the gap of 6.5 eV is HSE06's by our DFT code.", "As the Fermi level rises through the gap, the defect's charge goes from +4 to +2, then 0, then −1, then −2. (+4/+2) lies 3.90 eV above the valence-band top and 2.55 eV below the conduction-band bottom. It takes more than one electron at once, but there the charge +3 lies 0.04 eV higher, so near that a negative U isn't shown. (+2/0) lies 4.30 eV above the valence-band top and 2.16 eV below the conduction-band bottom. It takes more than one electron at once (negative U), and there the charge +1 lies 0.31 eV higher. (0/−1) lies 4.98 eV above the valence-band top and 1.48 eV below the conduction-band bottom. (−1/−2) lies 5.32 eV above the valence-band top and 1.13 eV below the conduction-band bottom.", "Counting from the valence-band top, the study from r²SCAN's energies, in the same gap, has (+4/+3) at 3.84 eV; (+3/+2) at 3.94 eV; (+2/0) at 4.36 eV; (0/−1) at 4.89 eV; (−1/−2) at 5.31 eV.", "At a charge of +2, it has 4 O at 1.85 to 2.00 Å. At a charge of 0, it has 2 O at 1.75 to 2.08 Å, and one O atom has moved 0.9 Å away from it. At a charge of +4, it has 4 O at 1.59 to 1.66 Å, and 2 Si atoms have moved 0.9 Å away from it. At a charge of −1, with one unpaired electron and 54% of the atoms' spin on one Si, it has 1 O at 1.80 Å, and 2 O atoms have moved 0.7 to 0.9 Å away from it. At a charge of −2, it has 1 O at 1.63 Å, and one O atom has moved 2.3 Å off its site.", "HSE06 often makes so wide a gap too narrow, by a few tenths of an eV or, in the widest, by over 2 eV, so levels may lie further from one edge or both than is given, and one just inside the true gap may be missed.", "The remaining notes are on the crystal's structure and ground state.", "The crystal's relaxation began in space group P3 with 42 atoms in the primitive cell, and ended within 0.03 Å of the higher symmetry of space group P321.", "Another structure of this formula, one from the Materials Project in space group P-6c2, lies 21 meV per atom below the crystal."], "on_the_method": {"known_error": "This sort of defect wasn't checked systematically, but donors' levels deeper than 0.1 eV were 0.3 eV from measured ones on average, and anion vacancies' 0.5 eV."}}, "run_times": {"this_property": ["Our DFT code, r²SCAN single point (42 atoms, 20 k-points): 67 s on 4 vCPUs (AMD EPYC 7R43).", "Our DFT code, HSE06 single point with band energies (42 atoms, 20 k-points, bands at 1 k-point): 3.0 min on 16 vCPUs (AMD EPYC).", "Our DFT code, r²SCAN single point with band energies (42 atoms, 45 k-points, bands at 4 k-points): 14 s on 16 vCPUs (AMD EPYC).", "Our DFT code, r²SCAN DFPT Γ-point phonons, permittivity and Born charges with their ground state (42 atoms, 20 k-points, further k-points of its own for the field's response): 2.5 min on 16 vCPUs (AMD EPYC).", "pydefect, finite-size charge corrections, 33 runs: 2 to 4 s each on 4 vCPUs, summing to 98 s.", "Its runs, timed or not, include those on the perfect crystal, and the semilocal search for the defect's structures."]}}